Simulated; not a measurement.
{"formula": "Y3Mn2Sb3O14", "space_group": "R-3m", "property": "magnetic ground state among collinear orders", "method": {"name": "r²SCAN+U (U = 1.7 eV on Mn)", "program": "dft", "known_error": "On oxides and halides with a U in our tests, it told rightly whether a magnet has a net moment or is an antiferromagnet in 158 of 184, missed measured ordered moments by 0.3 μB on average, and gave an order to 10 of 11 that really have none. Its competing phases and elements may have used any of our builds. Put on one zero, their energies agreed within 0.13 meV per atom in nine of ten, but about one magnetic run in fifty ended in another state."}, "notes": ["The moments are spins alone, and a site's is that within a sphere whose radius is about 0.4 of its atom's shortest bond.", "A label such as Mn1 counts that element's sites, in the structure's order.", "The values with spin–orbit coupling rest on a further run, with no atom moved and the spins started along c. All the others leave it out.", "In our tests on oxides of divalent Mn or Ni, the gap in r²SCAN with a U was mostly too narrow, by up to 1.8 eV."], "caution": "Some of these results are doubtful; see the notes after them.", "structure": {"cell": {"a": 7.39, "c": 17.309}, "sites": [["Y", "9d", 0.5, 0, 0.5], ["Mn", "3a", 0, 0, 0], ["Mn", "3b", 0, 0, 0.5], ["Sb", "9e", 0.5, 0, 0], ["O", "6c", 0, 0, 0.1185], ["O", "18h", 0.1343, 0.8657, 0.6863], ["O", "18h", 0.1521, 0.8479, 0.4449]], "relaxed_in": "r²SCAN+U (U = 1.7 eV on Mn)", "starting_structure": "a calculated one from the Materials Project"}, "values": {"magnetic_order": "ferrimagnetic", "kind_of_order_is_decided_in_this_method": false, "net_moment_μB_per_formula_unit": 0.0, "site_moments_μB": {"Mn1": 4.14, "Mn2": -4.25}, "with_spin_orbit": {"sizes_of_spin_moments_μB": {"Mn": {"from": 4.14, "to": 4.25}}}, "without_it_on_the_same_k_points": {"sizes_of_spin_moments_μB": {"Mn": {"from": 4.14, "to": 4.25}}}, "list_of_orders": [{"order": "the ground state's order (spins opposed in all of the Mn1–Mn2 pairs at 5.15 Å and none of the Mn1–Mn1 pairs at 7.18 Å)", "energy_meV_per_magnetic_atom": -1.8}, {"order": "spins opposed in 2/3 of the Mn1–Mn2 pairs at 5.15 Å and 2/3 of the Mn1–Mn1 pairs at 7.18 Å", "energy_meV_per_magnetic_atom": -1.6}, {"order": "spins opposed in half of the Mn1–Mn2 pairs at 5.15 Å and 1/3 of the Mn1–Mn1 pairs at 7.18 Å", "energy_meV_per_magnetic_atom": -1.3}, {"order": "parallel spins", "energy_meV_per_magnetic_atom": 0}]}, "ground_state": {"method": "r²SCAN+U", "program": "dft", "energy_above_hull_meV_per_atom": 0}, "notes_on_the_results": {"notes": ["By their coarse meshes of k-points, the list's energies can be several meV off.", "The magnetic order is undecided, since the lowest states are too close to rank with confidence. One of them has a net moment of 7.5 μB per formula unit, and the values are for another. Spins are opposed in all of the Mn1–Mn2 pairs at 5.15 Å and in none of the Mn1–Mn1 pairs at 7.18 Å.", "This is the lowest state found from seven collinear starts. The list's distances and energies, per Mn, are from rougher runs with fewer k-points, on the structure relaxed from parallel spins. With the full k-points, and relaxed only where that promised a gain, this state lies 1.8 meV per Mn below parallel spins. Relaxing this order promised next to no gain, so its structure is the one to which the parallel start relaxed. In the rougher runs, an opposed order at −1.1 meV per Mn has a gap in r²SCAN+U that is 0.09 eV wider than parallel spins'. The list leaves out further states, from −1.1 up."]}}